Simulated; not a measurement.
{"formula": "CuGeSe3", "space_group": "P2_1/m", "property": "relaxed structure and formation energy", "method": {"name": "r²SCAN+rVV10", "program": "dft", "known_error": "On layered crystals in our tests, it missed measured formation enthalpies by 0.08 eV per atom and volumes by 1.9% on average. Its competing phases and elements may have used any of our builds. Put on one zero, their energies agreed within 0.13 meV per atom in nine of ten, but about one magnetic run in fifty ended in another state."}, "notes": ["The hull is built from a list of measured and predicted phases of these elements, in the same method. Most of those were relaxed by a learned potential and then loosely by DFT, which in a few left the potential's cell as it was.", "In our tests the cohesive energies of 22 transition metals missed by 0.4 eV per atom on average, and a compound carries its elements' errors in proportion.", "The states at the Fermi level are averaged over about 0.1 eV.", "A label such as Se1 counts that element's sites, in the structure's order.", "The formation energy is relative to fcc Cu, diamond Ge and trigonal Se.", "Our list of phases has no other structure of this formula, so none was compared."], "caution": "Some of these results are doubtful; see the notes after them.", "values": {"formation_energy_eV_per_atom": -0.193, "energy_above_hull_meV_per_atom": 87, "cohesive_energy_eV_per_atom": 3.45, "band_gap_eV": 0.0, "states_at_fermi_level_per_eV_per_atom": 0.27, "unenhanced_sommerfeld_coefficient_mJ_per_K2_per_mol_of_atoms": 0.63, "density_g_per_cm3": 5.23, "volume_Å3_per_atom": 23.67, "magnetic_order": "none", "dimensions_of_bonding": 2, "is_polar": false, "nearest_neighbours_Å": {"Ge–Se": 2.36, "Cu–Se": 2.4}, "neighbours": {"Cu": "5 Se (2 at 2.40, 2 at 2.41 and 1 at 3.17 Å)", "Ge": "4 Se (2 at 2.36, 1 at 2.37 and 1 at 2.40 Å) [GeSe₄ tetrahedron, angles 99 to 115°]", "Se1": "1 Ge at 2.40 Å and 3 Cu (2 at 2.41 and 1 at 3.17 Å)", "Se2": "1 Ge at 2.37 Å and 2 Cu at 2.40 Å", "Se3": "2 Ge at 2.36 Å (99° apart)"}, "shortest_distances_of_other_pairs_Å": {"Cu–Cu": 3.6, "Ge–Ge": 3.6}, "lowest_mixture_of_other_formulas": [{"formula": "Cu3GeSe4", "space_group": "I-42m", "share_of_atoms": 0.533, "formation_energy_eV_per_atom": -0.299, "structure_is_from": "OQMD"}, {"formula": "GeSe2", "space_group": "I-42d", "share_of_atoms": 0.4, "formation_energy_eV_per_atom": -0.301, "structure_is_from": "the Materials Project"}, {"formula": "Se", "share_of_atoms": 0.067}], "energy_above_that_mixture_meV_per_atom": 87}, "structure": {"cell": {"a": 6.849, "b": 3.598, "c": 9.741, "beta": 99.57}, "sites": [["Cu", "2e", 0.1746, 0.25, 0.1748], ["Ge", "2e", 0.2994, 0.25, 0.6901], ["Se", "2e", 0.0628, 0.25, 0.8457], ["Se", "2e", 0.6014, 0.25, 0.8491], ["Se", "2e", 0.7436, 0.25, 0.4693]], "relaxed_in": "r²SCAN+rVV10", "before_relaxation": {"source": "a calculated one from the Alexandria database", "space_group": "P2_1/m", "cell": {"a": 6.926, "b": 3.647, "c": 11.475, "beta": 97.71}, "sites": [["Cu", "2e", 0.1679, 0.25, 0.165], ["Ge", "2e", 0.3045, 0.25, 0.7214], ["Se", "2e", 0.0644, 0.25, 0.8582], ["Se", "2e", 0.6097, 0.25, 0.8518], ["Se", "2e", 0.7352, 0.25, 0.4152]]}}, "notes_on_the_results": {"notes": ["DFT reaches this structure both by itself and after a learned potential has taken the relaxation's first steps. No distortion of lower symmetry was looked for, except any that an order of spins or orbitals brings, so the crystal may be unstable against one.", "The crystal's relaxation moved far from the starting structure.", "Through its 5 Se, Cu shares edges with 4 Cu, and corners with 5 Ge. Through its 4 Se, Ge shares corners with 5 Cu and 2 Ge (Ge–Se–Ge 99°).", "The strongest bonds, judged by their lengths, form layers, and the shortest contact between those is Cu–Se at 3.17 Å.", "No lower state came from starting with parallel or opposed spins.", "Its electrons could fill whole bands, but these overlap the next by at least 1.47 eV."]}, "run_times": {"relaxation_and_ground_state": ["The learned potential PET-MAD, first guess at the structure, which DFT may not use (10 atoms): 16 s on 4 vCPUs (AMD EPYC).", "r²SCAN+rVV10 single point, 4 runs (10 atoms): from 13 s (144 k-points, light settings) to 20 s (36 k-points, spin-polarised) on 4 vCPUs (AMD EPYC), summing to 67 s.", "r²SCAN+rVV10 single point, 8 runs (spin-polarised, light settings): from 6 s (10 atoms, 140 k-points) to 22 s (20 atoms, 72 k-points) on 16 vCPUs (AMD EPYC), summing to 1.8 min.", "r²SCAN+rVV10 relaxation, 4 runs (10 atoms): from 10 s (72 k-points, 5 steps) to 32 s (168 k-points, 9 steps) on 16 vCPUs (AMD EPYC), summing to 81 s.", "r²SCAN+rVV10 single point with band energies (10 atoms, 192 k-points, bands at 270 k-points): 20 s on 16 vCPUs (AMD EPYC).", "Together these used 61 vCPU-minutes."]}}